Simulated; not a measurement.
{"formula": "LaMg2PtSi", "space_group": "I4mm", "property": "optical response and colour of a metal", "method": {"name": "r²SCAN", "program": "dft", "known_error": "In our tests on 21 metals, its reflectance near 633 nm missed the measured one by 4 percentage points in the median, but by 19 to 28 in copper, TiN and AuAl₂, and in an earlier test by 38 in VN."}, "notes": ["The spectrum is that of independent particles, without local fields or spin–orbit coupling. The free electrons' damping isn't calculated, but taken as 0.1 eV. The transitions between bands are smeared by 0.1 eV, and their lifetimes, which would smooth peaks and dips, are left out.", "A reflectance is a flat surface's at normal incidence, and the colour is that of its mirror reflection in daylight. They and ε are means over polarisations. The film is free-standing and has that mean ε, and the sunlight is AM1.5G. The sphere is far smaller than the wavelength, and a value for a range is a mean over photon energy.", "r²SCAN misplaces the f levels of La, so the transitions from or to them are unreliable.", "The lowest plasmon is taken as the first energy at which ε₁ rises through zero with an ε₂ under 2, or under 5 if that zero is sharp. The strongest peak of energy loss can lie far higher. Over 8 eV ε₁ often grazes zero, so the plasmon can be many eV wide, and another zero could have counted. Its energy hasn't been tested against measurement."], "structure": {"cell": {"a": 4.305, "c": 11.627}, "sites": [["La", "2a", 0, 0, 0], ["Mg", "4b", 0, 0.5, 0.2426], ["Pt", "2a", 0, 0, 0.3825], ["Si", "2a", 0, 0, 0.5906]], "relaxed_in": "r²SCAN", "starting_structure": "a calculated one from the Open Quantum Materials Database"}, "values": {"unscreened_plasma_energy_of_free_electrons_eV": 4.39, "least_unscreened_plasma_energy_over_polarisations_eV": 4.16, "polarisation_of_plasmon_and_onset": "along c", "lowest_plasmon_eV": 12.72, "interband_onset_eV": null, "reflectance_percent": {"450 nm": 53, "550 nm": 59, "633 nm": 62, "650 nm": 62}, "permittivity_at_633_nm": {"ε1": -6.9, "ε2": 24}, "interband_ε2": {"0.5 eV": 12, "0.75 eV": 12, "1 eV": 18, "1.25 eV": 25, "1.5 eV": 28, "2 eV": 23, "3 eV": 11, "5 eV": 7.1}, "plasmonic_quality_−ε1/ε2_at_633_nm": 0.28, "colour_CIELAB": {"L*": 81, "a*": 4, "b*": 5, "C*": 6}, "sunlight_absorbed_by_an_opaque_piece_percent": 43, "daylight_through_a_10_nm_film_percent": 26, "width_of_hyperbolic_range_eV": 0.0, "absorption_of_a_small_sphere_in_water_um2_per_um3": {"400 to 700 nm": 18, "700 to 1350 nm": 4.6}, "mean_interband_ε2_from_800_to_2500_nm": 19}, "ground_state": {"method": "r²SCAN", "program": "dft", "energy_above_hull_meV_per_atom": 21, "magnetic_order": "none"}, "notes_on_the_results": {"notes": ["The free electrons' plasma energy is 4.39 eV (4.2 across c and 4.8 along c). The plasmon is given for light polarised along c, where the crystal conducts best. That polarisation's ε₁ first rises through zero at 0.97 eV, but with an ε₂ of 16 that is too damped to count as a plasmon. The lowest zero that is sharp, or has little loss, is the plasmon at 12.72 eV.", "Up to 8 eV, the mean ε₂ of the transitions between bands has a local peak of 31 at 1.7 eV. For light polarised along c, the ε₂ of the transitions between bands is already over 1 at 0.3 eV, the lowest energy that is looked at, so no onset is given. A clear window, in which it stays under 1 just above the plasmon, is looked for only where the plasmon lies under 5 eV.", "At 633 nm, depending on the polarisation, it reflects 61% across c and 66% along c, a contrast of 5 points.", "The absorption of a small sphere of it in water has no strong, clear peak between 0.5 and 5 eV, but rises to 66 μm² per μm³ by 5 eV. The sphere's plasmon needs ε₁ near −3.5 and a small ε₂.", "From 4.25 eV to 4.72 eV, ε₁ is negative for one polarisation and positive for another, and that is the widest of several such stretches. But to count as hyperbolic it has to be larger in size than ε₂ in both, and no such range is 0.05 eV wide. Within that stretch it comes nearest at 4.39 eV, where ε is −1.0 + 6.6i across c and 0.98 + 6.4i along c."]}, "run_times": {"this_property": ["r²SCAN single point with independent-particle optics (5 atoms, 576 k-points, 77 bands, k·p interpolation between the k-points): 50 s on 4 vCPUs (AMD EPYC)."]}}